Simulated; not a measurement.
{"formula": "CaZnAsF", "space_group": "P4/nmm", "property": "elastic stiffness", "method": {"name": "r²SCAN, from the stresses under strains of about 1% with the atoms relaxed, at 0 K", "program": "dft", "known_error": "In our tests of r²SCAN on semiconductors and insulators without moments, the bulk modulus was typically 6% from the measured one (167 crystals), and the shear modulus 4%, mostly too high (57)."}, "notes": ["The constants are the independent ones, in Voigt's notation, with x along a and y in the plane of a and b.", "The first three moduli are a polycrystal's, as Hill's means of Reuss's and Voigt's bounds, and they give the sound speeds and the Debye temperature. The hydrostatic bulk modulus is a single crystal's, in the limit of zero pressure. The minimum conductivity is Cahill's estimate of what vibrations alone would carry in the same solid fully disordered, at high temperature, and isn't the crystal's.", "An elastically stable crystal can still have unstable vibrations.", "The remaining notes are on the crystal's structure and ground state.", "The gap in r²SCAN is typically 20 to 30% too narrow, by our tests."], "values": {"bulk_modulus_GPa": 66.0, "shear_modulus_GPa": 34.4, "young_modulus_GPa": 87.8, "poisson_ratio": 0.28, "elastically_stable": true, "elastic_constants_GPa": {"C11": 152, "C12": 22.7, "C13": 38.7, "C33": 97.0, "C44": 30.1, "C66": 22.2}, "density_g_per_cm3": 4.78, "hydrostatic_bulk_modulus_GPa": 65.2, "bulk_modulus_bounds_GPa": [65.2, 66.8], "shear_modulus_bounds_GPa": [32.1, 36.6], "universal_anisotropy_index": 0.71, "bulk_over_shear_modulus": 1.92, "young_moduli_along_x_y_z_GPa": [136, 136, 79.9], "linear_compressibilities_along_x_y_z_per_TPa": [4.17, 4.17, 6.98], "longitudinal_sound_speed_km_per_s": 4.84, "transverse_sound_speed_km_per_s": 2.68, "mean_sound_speed_km_per_s": 2.99, "debye_temperature_K": 344, "minimum_lattice_thermal_conductivity_W_per_m_K": 0.85}, "structure": {"origin_choice": 2, "cell": {"a": 3.972, "c": 8.783}, "sites": [["Ca", "2c", 0.25, 0.25, 0.3562], ["Zn", "2a", 0.75, 0.25, 0], ["As", "2c", 0.25, 0.25, 0.8196], ["F", "2b", 0.75, 0.25, 0.5]], "relaxed_in": "r²SCAN", "starting_structure": "a calculated one from the Alexandria database"}, "ground_state": {"method": "r²SCAN", "program": "dft", "energy_above_hull_meV_per_atom": 29, "magnetic_order": "none"}, "run_times": {"this_property": ["r²SCAN relaxation in a fixed cell for the elastic constants (8 atoms, 128 k-points, 4 steps): 8 s on 16 vCPUs (AMD EPYC).", "r²SCAN relaxation in a fixed cell for the elastic constants, 4 runs (8 atoms, 128 k-points): from 9 s (1 step) to 20 s (4 steps) on 4 vCPUs (AMD EPYC), summing to 63 s.", "Together these used 6.3 vCPU-minutes."]}}